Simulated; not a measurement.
{"material": "amorphous SiO₂/largely crystalline HfO₂ with an oxide layer of 75% Zr and 25% Ca", "family": "dipole layers between amorphous silica and largely crystalline hafnia", "design": {"dopant": "Zr", "codopant": "Ca", "share": 25}, "added_cations_1e14_per_cm2": {"Ca": 1.81, "Zr": 5.44}, "method": "Learned potentials made this structure. NEP89 quenched the two films, and PET-MAD relaxed them, and then, with every mass set to 25 u, melted the middle of the stack at 5000 K, held it at 3200 K for 4.5 ps, cooled it to 1400 K in 9 ps and then to 100 K, and relaxed it. r²SCAN at 500 eV (PAW, Γ point, dipole correction) then relaxed it for up to 12 steps, towards 0.12 eV/Å. Atoms tagged 0 stayed where the potentials put them, and those tagged 2 moved as one body. The undoped stacks' and crystalline oxides' values were calculated beforehand in the DFT code, with the same PAW files. A threshold shift is the vacuum step of a blank, which is the same stack with a layer of HfO₂, less this stack's.", "check_against_measurements": "This method missed its check: for six elements, differences between mean shifts were 0.32 V off, where 0.25 was allowed and predicting no change gives 0.44. That supports a large change's direction, and not its size. The other quantities are unchecked. No measured shift was compared for Ca. No measured shift was compared for Zr.", "limits": "There is no silicon channel, gate metal or fixed charge, and the layer was put at the interface by hand. The potentials have no explicit long-range electrostatics. PET-MAD's energies favour large dipoles more than r²SCAN's do, so it probably exaggerates differences between layers. The slab's free faces can set its gap. The melt's height is fixed by an assumed volume for each oxide, which the added thickness mostly repeats.", "note": "This is one small glass. Its step scatters from glass to glass by 0.6 to 1.2 V, depending on the layer, so only the mean of many is a prediction. A state's shares are as the DFT code divides it among the atoms, and another division would give other shares.", "zero_of_the_shifts": "The blank only adds HfO₂ to HfO₂, which should shift nothing, yet its vacuum step lies 0.26 ± 0.05 V from that of the stack with no layer, for an unknown cause. So the zero of these shifts is unsure by about that much, and those from the blank were mostly more negative than the measured ones.", "threshold_shift_of_all_cells_V": {"mean": -0.308, "standard_error": 0.065, "cells": 126, "mean_from_the_stack_with_no_layer": -0.053}, "r2SCAN": {"vacuum_step_hafnia_less_silica_eV": -0.98, "slab_gap_eV": 4.115, "highest_filled_state_shares": {"Si": 0.0, "O": 0.95, "Hf": 0.03, "Zr": 0.02, "Ca": 0.01}, "lowest_empty_state_shares": {"Si": 0.01, "O": 0.35, "Hf": 0.11, "Zr": 0.52, "Ca": 0.01}, "threshold_shift_V": 0.128, "largest_force_left_eV_per_angstrom": 0.046, "dopants": {"Ca": {"effective_coordination_number": 5.48, "oxygen_bond_angstrom": 2.395, "share_of_its_oxygens_on_Si": 0.36, "share_of_its_oxygens_on_Hf": 0.55}, "Zr": {"effective_coordination_number": 5.0, "oxygen_bond_angstrom": 2.065, "share_of_its_oxygens_on_Si": 0.38, "share_of_its_oxygens_on_Hf": 0.58}}, "Si_O_Si_bridges": 41, "oxygens_on_one_Si": 14, "O_O_bonds": 0}, "structure_from_the_learned_potentials": {"cell_angstrom": [10.5, 10.5, 29.0], "elements": "Si O Si O O O O O O Si O O O O Si Si O Si O Si O O O O Si O Si Si O O Si O O Si Si Si O O O Si O Si O O O Si Si Si Si O O O O O O O O O O O Si Si O O Si O O Si O O O O O O O Hf Hf O O Hf O O O Hf O O Hf O Hf O O Hf O Hf O O Hf Hf O O Hf O O Hf O O O O Hf Hf Hf O O O O O Hf O Hf O O O O O O O O Hf Hf O O O Hf Hf Hf O O O O O O Hf Hf O O Zr O O Ca O O Zr O O Zr Zr Ca Zr O O O Zr O O O O", "tags": "0001010000110101000111100111100111110110010100100001100100011101111000111121211111212121212121111122121121212222111221222221121112212212122212221111111111111111111111", "positions_angstrom": [[9.522, 5.212, 6.4], [1.116, 10.161, 7.611], [8.882, 2.516, 6.394], [8.776, 1.277, 10.736], [2.77, 6.05, 5.568], [5.728, 5.01, 13.086], [8.828, 3.955, 5.617], [6.67, 3.954, 8.966], [2.35, 8.626, 5.686], [1.227, 9.735, 6.021], [9.358, 5.816, 12.795], [7.205, 6.948, 11.949], [7.623, 1.512, 6.127], [4.152, 8.418, 9.892], [9.323, 7.994, 6.34], [3.266, 4.467, 9.153], [2.025, 3.406, 5.306], [4.542, 7.228, 8.851], [2.175, 1.933, 7.356], [4.069, 8.95, 12.82], [5.124, 1.866, 16.497], [0.62, 1.926, 9.232], [8.636, 2.882, 12.764], [5.944, 7.46, 8.032], [6.15, 8.318, 6.652], [3.543, 9.209, 14.332], [8.848, 7.128, 12.006], [10.295, 8.132, 9.421], [2.56, 0.117, 9.635], [8.635, 5.38, 7.768], [1.447, 2.0, 5.899], [7.17, 9.929, 10.63], [6.054, 2.207, 10.871], [9.62, 1.865, 12.02], [6.124, 6.601, 13.113], [0.446, 3.351, 10.017], [1.71, 0.561, 5.178], [4.168, 3.163, 9.442], [0.944, 9.478, 14.875], [3.375, 7.465, 6.136], [9.518, 6.581, 5.558], [4.866, 3.772, 13.714], [7.717, 8.217, 6.232], [0.443, 2.757, 11.55], [3.365, 7.484, 7.762], [2.111, 4.739, 6.282], [2.678, 9.071, 10.218], [8.258, 4.146, 8.743], [6.875, 0.624, 7.293], [3.033, 4.495, 7.577], [9.944, 7.774, 7.846], [3.355, 3.742, 13.06], [6.715, 6.888, 14.603], [5.924, 9.937, 6.745], [8.842, 2.826, 7.991], [9.812, 9.63, 9.8], [4.935, 7.755, 5.681], [0.576, 4.932, 6.78], [10.242, 9.147, 5.652], [1.406, 8.161, 9.743], [8.428, 10.438, 9.77], [5.712, 2.684, 9.396], [5.98, 1.523, 8.285], [9.494, 7.18, 10.486], [2.294, 8.604, 15.187], [9.495, 4.125, 9.891], [4.186, 5.781, 9.538], [1.67, 0.915, 8.509], [10.326, 1.927, 6.022], [8.086, 10.448, 8.138], [1.784, 4.291, 9.856], [9.106, 5.367, 15.803], [2.179, 7.03, 14.828], [9.705, 0.533, 15.945], [1.478, 4.668, 23.817], [9.435, 9.839, 14.287], [8.483, 6.113, 22.287], [7.714, 0.426, 13.766], [6.729, 10.276, 18.8], [8.701, 3.81, 17.307], [2.93, 3.674, 18.573], [1.32, 8.615, 19.496], [6.726, 2.278, 21.811], [10.156, 2.032, 19.623], [1.471, 2.225, 23.755], [7.238, 5.153, 17.62], [3.226, 3.521, 23.394], [1.477, 6.058, 20.179], [6.728, 3.528, 23.398], [1.502, 1.458, 20.211], [4.981, 9.919, 23.814], [3.357, 2.119, 19.722], [10.224, 7.52, 21.796], [3.028, 7.652, 19.619], [2.068, 1.738, 15.573], [8.262, 6.332, 20.173], [8.44, 10.158, 17.516], [9.332, 4.315, 14.034], [6.731, 10.248, 22.001], [8.484, 9.925, 23.812], [6.791, 1.768, 19.516], [3.231, 4.992, 22.002], [0.771, 4.001, 14.02], [6.567, 8.302, 19.592], [10.227, 10.247, 21.99], [5.27, 6.319, 20.123], [3.226, 2.27, 21.806], [8.869, 8.58, 16.065], [4.981, 0.862, 22.292], [10.231, 8.774, 23.38], [1.478, 0.859, 22.279], [10.219, 2.274, 21.8], [8.264, 3.09, 15.426], [0.037, 3.442, 18.19], [8.217, 3.472, 19.477], [8.479, 2.232, 23.763], [4.981, 6.11, 22.29], [7.79, 1.86, 17.582], [3.232, 8.773, 23.384], [6.741, 7.526, 21.805], [3.234, 7.519, 21.801], [3.233, 10.244, 21.993], [4.975, 4.671, 23.822], [1.984, 4.477, 16.352], [2.892, 6.565, 18.012], [1.48, 7.477, 23.749], [4.952, 1.008, 20.194], [1.492, 5.218, 18.247], [10.154, 7.502, 19.633], [8.49, 7.482, 23.762], [6.73, 4.998, 22.008], [2.953, 1.124, 17.951], [8.478, 0.866, 22.285], [1.48, 6.105, 22.283], [6.716, 4.986, 19.562], [4.974, 2.228, 23.767], [8.542, 0.989, 20.234], [4.986, 7.478, 23.76], [8.48, 4.676, 23.819], [10.229, 4.992, 21.998], [2.56, 9.2, 16.689], [6.736, 8.775, 23.39], [10.226, 3.522, 23.39], [1.482, 9.919, 23.804], [8.715, 8.756, 19.053], [1.186, 0.312, 16.722], [10.282, 6.27, 18.092], [4.621, 8.819, 19.362], [1.845, 1.959, 13.283], [6.85, 10.278, 16.202], [9.215, 8.432, 12.889], [6.86, 1.588, 15.453], [4.298, 4.22, 15.227], [5.706, 2.382, 13.755], [2.382, 5.062, 14.563], [6.604, 0.75, 12.078], [4.788, 10.06, 17.385], [3.382, 2.826, 16.693], [2.745, 9.101, 11.854], [4.775, 7.479, 12.796], [10.326, 0.767, 12.982], [7.772, 6.903, 16.285], [5.498, 3.375, 19.402], [5.04, 10.178, 12.495], [6.604, 7.68, 17.743], [10.356, 0.509, 18.298]]}, "structure_after_r2SCAN": {"cell_angstrom": [10.5, 10.5, 29.0], "elements": "Si O Si O O O O O O Si O O O O Si Si O Si O Si O O O O Si O Si Si O O Si O O Si Si Si O O O Si O Si O O O Si Si Si Si O O O O O O O O O O O Si Si O O Si O O Si O O O O O O O Hf Hf O O Hf O O O Hf O O Hf O Hf O O Hf O Hf O O Hf Hf O O Hf O O Hf O O O O Hf Hf Hf O O O O O Hf O Hf O O O O O O O O Hf Hf O O O Hf Hf Hf O O O O O O Hf Hf O O Zr O O Ca O O Zr O O Zr Zr Ca Zr O O O Zr O O O O", "tags": "0001010000110101000111100111100111110110010100100001100100011101111000111121211111212121212121111122121121212222111221222221121112212212122212221111111111111111111111", "positions_angstrom": [[9.522, 5.212, 6.4], [1.116, 10.161, 7.611], [8.882, 2.516, 6.394], [8.768, 1.274, 10.66], [2.77, 6.05, 5.568], [5.729, 4.942, 12.972], [8.828, 3.955, 5.617], [6.67, 3.954, 8.966], [2.35, 8.626, 5.686], [1.227, 9.735, 6.021], [9.335, 5.77, 12.713], [7.18, 6.898, 11.86], [7.623, 1.512, 6.127], [4.153, 8.432, 9.874], [9.323, 7.994, 6.34], [3.267, 4.469, 9.152], [2.025, 3.406, 5.306], [4.542, 7.228, 8.851], [2.175, 1.933, 7.356], [4.071, 8.879, 12.792], [5.118, 1.846, 16.4], [0.621, 1.937, 9.208], [8.607, 2.842, 12.684], [5.944, 7.46, 8.032], [6.15, 8.318, 6.652], [3.571, 9.13, 14.312], [8.815, 7.085, 11.94], [10.3, 8.119, 9.415], [2.546, 0.114, 9.648], [8.635, 5.38, 7.768], [1.447, 2.0, 5.899], [7.183, 9.886, 10.609], [6.037, 2.189, 10.855], [9.604, 1.838, 11.952], [6.115, 6.531, 13.034], [0.446, 3.362, 9.998], [1.71, 0.561, 5.178], [4.162, 3.158, 9.424], [0.958, 9.463, 14.744], [3.375, 7.465, 6.136], [9.518, 6.581, 5.558], [4.846, 3.708, 13.576], [7.717, 8.217, 6.232], [0.431, 2.739, 11.51], [3.365, 7.484, 7.762], [2.111, 4.739, 6.282], [2.672, 9.057, 10.214], [8.258, 4.146, 8.743], [6.875, 0.624, 7.293], [3.033, 4.495, 7.577], [9.944, 7.774, 7.846], [3.348, 3.681, 12.901], [6.73, 6.814, 14.511], [5.924, 9.937, 6.745], [8.842, 2.826, 7.991], [9.825, 9.616, 9.797], [4.935, 7.755, 5.681], [0.576, 4.932, 6.78], [10.242, 9.147, 5.652], [1.412, 8.139, 9.725], [8.434, 10.411, 9.755], [5.709, 2.686, 9.39], [5.98, 1.523, 8.285], [9.487, 7.145, 10.436], [2.267, 8.548, 15.107], [9.496, 4.135, 9.879], [4.182, 5.785, 9.538], [1.67, 0.915, 8.509], [10.326, 1.927, 6.022], [8.086, 10.448, 8.138], [1.782, 4.305, 9.847], [9.133, 5.317, 15.705], [2.112, 6.988, 14.712], [9.708, 0.511, 15.83], [1.482, 4.65, 23.683], [9.437, 9.798, 14.199], [8.487, 6.095, 22.152], [7.718, 0.388, 13.685], [6.733, 10.244, 18.688], [8.695, 3.772, 17.196], [2.922, 3.655, 18.447], [1.341, 8.582, 19.366], [6.73, 2.259, 21.677], [10.159, 2.008, 19.498], [1.475, 2.206, 23.62], [7.239, 5.118, 17.49], [3.23, 3.502, 23.259], [1.478, 6.019, 20.038], [6.732, 3.509, 23.263], [1.502, 1.446, 20.084], [4.985, 9.9, 23.679], [3.356, 2.094, 19.589], [10.229, 7.502, 21.662], [3.046, 7.611, 19.482], [2.081, 1.697, 15.438], [8.265, 6.312, 20.034], [8.448, 10.13, 17.414], [9.325, 4.267, 13.944], [6.735, 10.229, 21.866], [8.488, 9.907, 23.677], [6.782, 1.733, 19.39], [3.235, 4.973, 21.867], [0.757, 3.94, 13.915], [6.59, 8.263, 19.478], [10.231, 10.228, 21.856], [5.275, 6.293, 19.994], [3.23, 2.252, 21.671], [8.882, 8.559, 15.952], [4.985, 0.843, 22.157], [10.235, 8.756, 23.245], [1.482, 0.84, 22.144], [10.224, 2.256, 21.665], [8.248, 3.058, 15.317], [0.032, 3.429, 18.068], [8.212, 3.454, 19.353], [8.483, 2.214, 23.629], [4.985, 6.091, 22.156], [7.784, 1.83, 17.465], [3.236, 8.754, 23.249], [6.745, 7.507, 21.67], [3.238, 7.5, 21.667], [3.237, 10.225, 21.859], [4.979, 4.652, 23.687], [1.989, 4.452, 16.213], [2.912, 6.53, 17.87], [1.484, 7.459, 23.615], [4.942, 0.977, 20.06], [1.498, 5.202, 18.098], [10.173, 7.478, 19.502], [8.494, 7.463, 23.628], [6.734, 4.98, 21.874], [2.93, 1.104, 17.82], [8.483, 0.847, 22.151], [1.484, 6.086, 22.148], [6.715, 4.955, 19.431], [4.978, 2.209, 23.633], [8.545, 0.972, 20.101], [4.99, 7.46, 23.626], [8.484, 4.657, 23.684], [10.234, 4.973, 21.863], [2.508, 9.137, 16.613], [6.74, 8.757, 23.255], [10.23, 3.503, 23.255], [1.486, 9.9, 23.67], [8.745, 8.747, 18.948], [1.195, 0.283, 16.611], [10.308, 6.293, 17.929], [4.639, 8.771, 19.215], [1.859, 1.885, 13.178], [6.85, 10.249, 16.101], [9.18, 8.389, 12.812], [6.848, 1.56, 15.365], [4.268, 4.163, 15.079], [5.683, 2.317, 13.655], [2.363, 5.021, 14.412], [6.584, 0.708, 12.039], [4.795, 10.018, 17.262], [3.369, 2.803, 16.573], [2.732, 9.051, 11.847], [4.755, 7.402, 12.745], [10.321, 0.727, 12.884], [7.815, 6.855, 16.187], [5.493, 3.348, 19.268], [5.036, 10.104, 12.448], [6.659, 7.648, 17.631], [10.356, 0.492, 18.176]]}, "run_times": ["melt and quench of 2 cells with the learned potential PET-MAD, 64 runs (166 atoms): 1,982 to 6,646 s each on 4 vCPUs (AMD EPYC, Intel Xeon).", "r²SCAN relaxation, 126 runs (166 atoms): 110 to 870 s each on 16 vCPUs (AMD EPYC, Intel Xeon).", "HSE06 single point, 4 runs (166 atoms): 451 to 991 s each on 16 vCPUs (AMD EPYC, Intel Xeon)."]}